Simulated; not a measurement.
{"formula": "Sr3AgAl3Ge2", "space_group": "P-62m", "property": "optical response and colour of a metal", "method": {"name": "r²SCAN", "program": "dft", "known_error": "In our tests on 21 metals, its reflectance near 633 nm missed the measured one by 4 percentage points in the median, but by 19 to 28 in copper, TiN and AuAl₂, and in an earlier test by 38 in VN."}, "notes": ["The spectrum is that of independent particles, without local fields or spin–orbit coupling. The free electrons' damping isn't calculated, but taken as 0.1 eV. The transitions between bands are smeared by 0.1 eV, and their lifetimes, which would smooth peaks and dips, are left out.", "A reflectance is a flat surface's at normal incidence, and the colour is that of its mirror reflection in daylight. They and ε are means over polarisations. The film is free-standing and has that mean ε, and the sunlight is AM1.5G. The sphere is far smaller than the wavelength, and a value for a range is a mean over photon energy. The dip is the lowest clear local minimum from 390 to 750 nm, and its place is only rough.", "The lowest plasmon is taken as the first energy at which ε₁ rises through zero with an ε₂ under 2, or under 5 if that zero is sharp. The strongest peak of energy loss can lie far higher. Over 8 eV ε₁ often grazes zero, so the plasmon can be many eV wide, and another zero could have counted. Its energy hasn't been tested against measurement."], "values": {"unscreened_plasma_energy_of_free_electrons_eV": 2.72, "least_unscreened_plasma_energy_over_polarisations_eV": 2.6, "polarisation_of_plasmon_and_onset": "along c", "lowest_plasmon_eV": 12.63, "interband_onset_eV": null, "reflectance_percent": {"450 nm": 54, "550 nm": 60, "633 nm": 59, "650 nm": 58}, "permittivity_at_633_nm": {"ε1": 1.8, "ε2": 29}, "dip_in_reflectance": {"wavelength_nm": 410, "reflectance_percent": 52}, "interband_ε2": {"0.5 eV": 10, "0.75 eV": 15, "1 eV": 36, "1.25 eV": 37, "1.5 eV": 25, "2 eV": 29, "3 eV": 14, "5 eV": 4.1}, "colour_CIELAB": {"L*": 81, "a*": -1, "b*": 5, "C*": 5}, "sunlight_absorbed_by_an_opaque_piece_percent": 44, "daylight_through_a_10_nm_film_percent": 20, "width_of_hyperbolic_range_eV": 0.0, "absorption_of_a_small_sphere_in_water_um2_per_um3": {"400 to 700 nm": 16, "700 to 1350 nm": 4.1}, "mean_interband_ε2_from_800_to_2500_nm": 26}, "structure": {"cell": {"a": 7.293, "c": 4.644}, "sites": [["Sr", "3f", 0.4264, 0, 0], ["Ag", "1a", 0, 0, 0], ["Al", "3g", 0.7673, 0, 0.5], ["Ge", "2d", "1/3", "2/3", 0.5]], "relaxed_in": "r²SCAN", "starting_structure": "a calculated one from the Alexandria database"}, "ground_state": {"method": "r²SCAN", "program": "dft", "energy_above_hull_meV_per_atom": 69, "magnetic_order": "none"}, "notes_on_the_results": {"notes": ["The free electrons' plasma energy is 2.72 eV (2.6 across c and 2.9 along c). The plasmon is given for light polarised along c, where the crystal conducts best. That polarisation's ε₁ first rises through zero at 0.54 eV, but with an ε₂ of 12 that is too damped to count as a plasmon. The lowest zero that is sharp, or has little loss, is the plasmon at 12.63 eV.", "Up to 8 eV, the mean ε₂ of the transitions between bands has local peaks of 36 at 1.2 eV and 29 at 1.9 eV. For light polarised along c, the ε₂ of the transitions between bands is already over 1 at 0.3 eV, the lowest energy that is looked at, so no onset is given. A clear window, in which it stays under 1 just above the plasmon, is looked for only where the plasmon lies under 5 eV.", "At 633 nm, depending on the polarisation, it reflects 60% across c and 56% along c, a contrast of 4 points.", "The absorption of a small sphere of it in water has no strong, clear peak between 0.5 and 5 eV, but rises to 146 μm² per μm³ by 5 eV. The sphere's plasmon needs ε₁ near −3.5 and a small ε₂.", "From 2.97 eV to 4.28 eV, ε₁ is negative for one polarisation and positive for another, and that is the widest of several such stretches. But to count as hyperbolic it has to be larger in size than ε₂ in both, and no such range is 0.05 eV wide. Within that stretch it comes nearest at 3.36 eV, where ε is −9.5 + 12i across c and 3.3 + 7.2i along c."]}, "run_times": {"this_property": ["r²SCAN single point with independent-particle optics (9 atoms, 360 k-points, 119 bands, k·p interpolation between the k-points): 82 s on 4 vCPUs (AMD EPYC)."]}}